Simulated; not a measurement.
{"formula": "C19H20INO3", "space_group": "P1", "property": "orbital make-up of the electronic states", "method": {"name": "r²SCAN+rVV10, with Löwdin's projections of the states", "program": "our DFT code", "known_error": "In our tests on 61 crystals, our DFT code and VASP agreed within 0.05 eV on a centre and 1 point on a share nine times in ten, but another choice of orbitals often changes a share by 10 to 60% of itself, and typically moves a centre by 0.1 eV, or by 0.3 for an early metal's d and 0.7 for a metal's p."}, "notes": ["Our DFT code projects the states on free atoms' orbitals, made orthogonal by Löwdin's method, and our own script averages over energy, so counts and shares are approximate.", "A shell's centre is the mean energy of the middle 80% of its filled states, over all its element's atoms, and its marks are the means around their 10% and 90% points. Its count includes its share of the bonds, so a formally empty shell has one too.", "What a shell has below the lowest energy that is counted, as in the 2s bands of N, O and F, is left out, so its count can be short.", "Energies are from the valence-band top, and states are counted down to −12 eV. A shell may have gaps between its marks, so its centre is a mean and needn't be a level. Weight in a distant band can pull a mark far out, and the centre too.", "The shares of the highest filled and the lowest empty state are means over any states that are degenerate with them. Those within 0.3 eV can differ, since a flatter band nearby can outweigh that state.", "The rest of the states lies in shells that aren't named, such as most elements' outer s, or in no orbital, as between the atoms.", "These states are calculated without spin–orbit coupling, which would split I 5p."], "caution": "The crystal's structure or ground state is in some doubt; see the notes after the results.", "structure": {"cell": {"a": 6.199, "b": 8.166, "c": 9.17, "alpha": 67.25, "beta": 89.15, "gamma": 86.97}, "sites": [["C", "1a", 0, 0, 0], ["C", "1a", 0.0142, 0.4808, 0.1515], ["C", "1a", 0.0537, 0.5128, 0.9905], ["C", "1a", 0.1136, 0.0787, 0.6866], ["C", "1a", 0.1535, 0.5524, 0.2294], ["C", "1a", 0.1835, 0.092, 0.9421], ["C", "1a", 0.2414, 0.1321, 0.783], ["C", "1a", 0.283, 0.6119, 0.7581], ["C", "1a", 0.3215, 0.6487, 0.1513], ["C", "1a", 0.3656, 0.6764, 0.9915], ["C", "1a", 0.4972, 0.2583, 0.5799], ["C", "1a", 0.5411, 0.7796, 0.9083], ["C", "1a", 0.6873, 0.8442, 0.9787], ["C", "1a", 0.7019, 0.3176, 0.1475], ["C", "1a", 0.7359, 0.3574, 0.9862], ["C", "1a", 0.8381, 0.3813, 0.228], ["C", "1a", 0.8706, 0.9442, 0.9049], ["C", "1a", 0.9081, 0.4541, 0.9078], ["C", "1a", 0.9308, 0.9849, 0.747], ["H", "1a", 0.1049, 0.9423, 0.374], ["H", "1a", 0.1184, 0.5351, 0.3506], ["H", "1a", 0.1598, 0.1058, 0.5653], ["H", "1a", 0.1832, 0.7179, 0.6711], ["H", "1a", 0.2502, 0.4849, 0.7531], ["H", "1a", 0.2671, 0.0968, 0.142], ["H", "1a", 0.3573, 0.9297, 0.3825], ["H", "1a", 0.3787, 0.3442, 0.4933], ["H", "1a", 0.4523, 0.6334, 0.7315], ["H", "1a", 0.4243, 0.7065, 0.211], ["H", "1a", 0.53, 0.1363, 0.5589], ["H", "1a", 0.558, 0.8082, 0.7834], ["H", "1a", 0.5677, 0.2391, 0.207], ["H", "1a", 0.6446, 0.3283, 0.5697], ["H", "1a", 0.6259, 0.3098, 0.9224], ["H", "1a", 0.6728, 0.819, 0.1036], ["H", "1a", 0.8139, 0.3568, 0.3518], ["H", "1a", 0.839, 0.9404, 0.6708], ["H", "1a", 0.9259, 0.4848, 0.7827], ["H", "1a", 0.9543, 0.969, 0.1222], ["O", "1a", 0.2327, 0.0121, 0.3394], ["O", "1a", 0.3134, 0.1451, 0.0298], ["O", "1a", 0.4244, 0.22, 0.7371], ["N", "1a", 0.2348, 0.6028, 0.9179], ["I", "1a", 0.7424, 0.769, 0.4478]], "relaxed_in": "r²SCAN+rVV10", "starting_structure": "a measured one from the Crystallography Open Database"}, "values": {"filled_shells": {"C 2p": {"electrons_per_atom": 2.7, "centre_eV": -5.56, "lower_mark_eV": -9.6, "upper_mark_eV": -1.8}, "H 1s": {"electrons_per_atom": 0.6, "centre_eV": -6.4, "lower_mark_eV": -9.9, "upper_mark_eV": -3.8}, "O 2p": {"electrons_per_atom": 4.6, "centre_eV": -5.28, "lower_mark_eV": -9.0, "upper_mark_eV": -2.2}, "N 2p": {"electrons_per_atom": 2.8, "centre_eV": -6.43, "lower_mark_eV": -9.4, "upper_mark_eV": -2.2}, "I 5p": {"electrons_per_atom": 5.7, "centre_eV": -0.87, "lower_mark_eV": -1.1, "upper_mark_eV": -0.7}}, "shares_within_0.3_eV_of_the_valence_band_top_percent": {"C 2p": 71, "O 2p": 22, "N 2p": 4, "H 1s": 2, "I 5p": 1, "the rest": 1}, "shares_within_0.3_eV_of_the_conduction_band_bottom_percent": {"C 2p": 82, "N 2p": 12, "O 2p": 2, "H 1s": 2, "the rest": 2}, "shares_of_the_highest_filled_state_percent": {"C 2p": 73, "O 2p": 18, "N 2p": 5, "H 1s": 1, "I 5p": 1, "the rest": 1}, "shares_of_the_lowest_empty_state_percent": {"C 2p": 82, "N 2p": 13, "H 1s": 2, "O 2p": 1, "the rest": 2}}, "ground_state": {"method": "r²SCAN+rVV10", "program": "our DFT code", "energy_above_hull_meV_per_atom": 180, "magnetic_order": "none"}, "notes_on_the_results": {"notes": ["The remaining notes are on the crystal's structure and ground state.", "In our tests on crystals of molecules, so narrow a gap in r²SCAN+rVV10 was typically 25 to 40% narrower than HSE06's, which may itself be too narrow."]}, "run_times": {"this_property": ["Our DFT code, r²SCAN+rVV10 single point with density of states (44 atoms, 48 k-points, 504-point k-mesh for the density of states): 2.2 min on 16 vCPUs (AMD EPYC)."]}}